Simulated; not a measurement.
{"formula": "ZrCu", "space_group": "Pm-3m", "property": "Bader charges", "method": {"name": "r²SCAN, with Bader's analysis of the density", "program": "our DFT code", "known_error": "In our tests on over 100 crystals, our DFT code's and VASP's mean charges of an element differed by 0.01 e in the median, and by about 0.3 e at most, in perchlorates, where our DFT code's match a calculation with all the electrons."}, "notes": ["A Bader charge is not an oxidation state: in a salt it's usually smaller, and in an alloy it also counts how the atoms share the space.", "Our own script averages the atoms' charges, and gives any maximum of the density on a bond between two like atoms of a non-metal or metalloid to those atoms.", "Electrons between the atoms, as in an electride, count as an atom's unless the density has a maximum there.", "The remaining notes are on the crystal's structure and ground state.", "A real form can lie above another if it is made at high pressure or temperature. DFT can also misrank two forms, as r²SCAN puts rutile above anatase, and hcp Co above bcc.", "r²SCAN can give a metal moments that are too large, or that the real one lacks, and can choose the wrong order."], "values": {"mean_charges_e": {"Zr": 1.25, "Cu": -1.25}, "mean_basin_volumes_Å3": {"Zr": 15.8, "Cu": 18.9}}, "structure": {"cell": {"a": 3.262}, "sites": [["Zr", "1a", 0, 0, 0], ["Cu", "1b", 0.5, 0.5, 0.5]], "relaxed_in": "r²SCAN", "starting_structure": "a calculated one from the Materials Project"}, "ground_state": {"method": "r²SCAN", "program": "our DFT code", "energy_above_hull_meV_per_atom": 46, "magnetic_order": "ferromagnetic"}, "notes_on_the_results": {"notes": ["The remaining notes are on the crystal's structure and ground state.", "Another structure of this formula, one from the Materials Project in space group Cm, lies 25 meV per atom below the crystal."]}, "run_times": {"this_property": ["Our DFT code, r²SCAN single point with Bader charges (2 atoms, 6,912 k-points, spin-polarised): 16 s on 4 vCPUs (AMD EPYC)."]}}